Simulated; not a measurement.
{"fragment": "C", "formula": "C", "covered_by": "Cl*, 6 in the cell, or 4.8 a nm²", "face": "tetragonal WSi₂(112)", "about": "Part of a network of reactions for the thermal atomic layer deposition of WSi2 on itself. The slab was cut from the crystal at rev-vdW-DF2's lattice (a = 3.226, c = 7.858 Å), and is 8.4 Å thick, with its lowest 57% of atoms held and Si outermost. In rev-vdW-DF2 it had the lowest surface energy of 19 endings of 9 low-index faces that aren't polar, each in its smallest cell, at chemical potentials midway between those of the film's equilibria with its two neighbouring solids. In rev-vdW-DF2's tests of this slab with Cl, CO and an adatom, a finer k-mesh than the energies' moved an energy of adsorption by up to 0.005 eV (0.3%), a wider cell (where the site was the same) by 0.04 eV (2.4%), and more held layers by 0.09 eV (5.5%), where the percentages are of those energies' mean size. Its outer atoms shift off their symmetric places, in patterns that lie within 0.02 eV a cell of one another. The film is taken to be this form of the crystal, though it may grow in another, or be amorphous.", "method": "Plane-wave PAW DFT in our DFT code. rev-vdW-DF2 made the structures and vibrations, from starts that learned potentials proposed, and r²SCAN+rVV10, optB88-vdW and RPBE are single points on those structures. optB88-vdW is close kin to rev-vdW-DF2, so their agreement shows little. RPBE has no dispersion, so it binds large fragments too weakly, to the slab and to each other. A star marks what is adsorbed. Energies are electronic, with no zero-point energy unless they say so. PET-MAD ran with D3 dispersion. The slab is W24Si60, with its lowest 48 atoms held, in a cell of 1.24 nm² by 25 Å, with a dipole correction. Its k-mesh is 2×2 shifted for structures and 3×3 for energies, which are extrapolated from a Gaussian smearing of 0.2 eV. Each energy had a search for lower electronic states. rev-vdW-DF2's also tested for a magnet, and the other methods have spin only where it found one. In a bond or a structure the slab's atoms are marked (s) and the layer's (l), and z is from the slab's highest atom under the layer alone. Atoms count as bonded within 1.22 times the sum of their covalent radii plus 0.1 Å, and hollows of different stacking aren't told apart. Wavenumbers are with the slab held still, so by the reduced mass the stretch of a bond to one of its atoms is too low, by up to about half where that atom is much the lighter. The layer is held still too, so the stretch of a heavy atom's bond to one of its light atoms can be several times too low. The layer's copies are spectators, and whatever the equation names is added to them. Every structure has that same count, which stay whole on the slab but are arranged anew, and its energy is taken against the layer alone, as its own search arranged it, which needn't be the lowest way. What is added can squeeze the spectators into the rest of a small cell, which can cost more than on a wide face at this coverage. Only a metal atom that is added, bare or in a complex, may bond to spectators, and not if one of its ligands is their like. Any other bond to one counts as another species, and so as another step. Whether such a layer would form, or last at a process's temperature, isn't tested here.", "the_layer_alone_in_rev-vdW-DF2": {"copies_by_their_bonds": {"Cl to 1 Si": 6}}, "known_errors": ["Against 9 binding energies of H, O and small molecules on Ru, Rh and Ir, derived from measurements, the mean absolute error was 0.33 eV (29% of the mean size) in rev-vdW-DF2, 0.49 (43%) in r²SCAN+rVV10, 0.33 (29%) in optB88-vdW and 0.29 (25%) in RPBE. In rev-vdW-DF2, all of them were too strong. RPBE's error is mostly that of NH₃ and two alkanes, which it binds too weakly or not at all. In rev-vdW-DF2, 7 differences between them of over 0.2 eV (0.61 on average) were 25% off, and 100% had the right sign. So rev-vdW-DF2 missed our pass mark (0.2 eV and 25%, with differences under 50% off and 85% right in sign). Trends between faces are barely tested. No measured case had a halogen, a precursor or a large ligand, or was on Mo or a compound.", "That check is of clean faces. Among spectators only two values were checked, water's binding among O on Ru and CO's barrier to burning among O on Rh (with 0.44 of a layer, against the measured 0.5), and the mean absolute error was 0.18 eV (20% of the mean size) in rev-vdW-DF2, 0.33 (37%) in r²SCAN+rVV10, 0.18 (21%) in optB88-vdW and 0.27 (30%) in RPBE. These are too few for a pass.", "A lower arrangement may exist. A fragment that is no step's reactant has seldom had such a start.", "Of 161 random states and tops on covered faces, a search twice as long from another seed found one lower by over 0.1 eV for 29 (18%), by 1.12 eV at most, and only a higher one for 25. It found one for 1 of the 2 that had none.", "In 14 random cases with no spin in the narrower cells, VASP's r²SCAN+rVV10 gave the saddles' heights over their two ends within 0.008 eV of this program's on average (1.0% of their mean size), and 0.04 eV at worst."], "search": "The learned potential PET-MAD relaxed 68 starts, and then 32 changes to the lowest. Some were set aside, as a spectator rose out of contact with the slab (9 starts). Another learned potential relaxed the lowest again. DFT relaxed 5 of the proposed structures.", "reaction": "CH4(g) → C* + 2 H2(g)", "its_energy_eV": {"covered": {"rev-vdW-DF2": 2.3, "r²SCAN+rVV10": 2.52, "optB88-vdW": 2.22, "RPBE": 2.73, "range": "0.51 eV, 21% of their mean size (0.30 eV without RPBE)", "signs": "agree"}, "clean": {"rev-vdW-DF2": 2.14, "r²SCAN+rVV10": 2.36, "optB88-vdW": 2.09, "RPBE": 2.46}}, "rise_from_the_clean_face_eV": {"rev-vdW-DF2": 0.16, "r²SCAN+rVV10": 0.16, "optB88-vdW": 0.12, "RPBE": 0.28, "range": "0.16 eV, 89% of their mean size (0.04 eV without RPBE)", "signs": "agree"}, "in_rev-vdW-DF2": {"bonded": "C to 2 Si and 1 W", "bonded_on_the_clean_face": "C to 2 Si and 1 W", "bonds_to_the_slab_Å": {"C1–Si(s)": [1.82, 1.83], "C1–W(s)": [2.03]}, "bader_charge_e": -1.91, "work_function_eV": {"the_layer_alone": 5.74, "with_it": 5.74}, "wavenumbers_cm-1": "442 535 800", "to_the_nearest_spectators_Å": ["C1–Cl(l) 3.24", "C1–Cl(l) 4.01", "C1–Cl(l) 4.53"], "structure_Å": "C1 0.00 0.00 0.18; W(s) -0.24 -1.42 -1.24; Si(s) -1.22 1.11 -0.58; Si(s) 1.79 0.32 0.35; Cl(l) 2.48 -0.09 2.27; Cl(l) -1.85 -3.02 2.07; Cl(l) -1.98 3.60 2.09"}, "doubts": ["Some of these results are doubtful; see the notes after them."], "notes_on_the_results": {"doubts": ["C* on the clean face moves distant atoms of the slab by up to 0.41 Å, so its energy may include a change of the face itself."]}, "run_times": ["a search for a fragment's layers with the learned potential PET-MAD (102 atoms): 2,910 s on 16 vCPUs (AMD EPYC).", "anneals by molecular dynamics, and relaxations with a learned potential, and not DFT (90 atoms): 103 s on one shared H100.", "relaxations with a learned potential, and not DFT, 2 runs (90 to 91 atoms): 1 s each on one shared H100.", "rev-vdW-DF2 relaxation of a slab in our DFT code, 8 runs (90 to 91 atoms): 70 to 212 s each on 16 vCPUs (AMD EPYC, Intel Xeon).", "rev-vdW-DF2 single point on a slab in our DFT code, with a search for lower electronic states, 3 runs (90 to 91 atoms): 26 to 383 s each on 16 vCPUs (AMD EPYC, Intel Xeon).", "a search for a fragment's poses with the learned potential PET-MAD (85 atoms): 111 s on 16 vCPUs (AMD EPYC).", "a search for a fragment's poses among spectators with the learned potential PET-MAD (91 atoms): 267 s on 16 vCPUs (AMD EPYC).", "r²SCAN+rVV10 single point on a slab in our DFT code, with a search for lower electronic states, 2 runs (90 to 91 atoms): 116 to 161 s each on 16 vCPUs (AMD EPYC).", "optB88-vdW single point on a slab in our DFT code, with a search for lower electronic states, 2 runs (90 to 91 atoms): 46 to 108 s each on 16 vCPUs (AMD EPYC, Intel Xeon).", "RPBE single point on a slab in our DFT code, with a search for lower electronic states, 2 runs (90 to 91 atoms): 36 to 37 s each on 16 vCPUs (AMD EPYC).", "rev-vdW-DF2 force constants of an adsorbate by finite differences in our DFT code (91 atoms): 106 s on 16 vCPUs (Intel Xeon)."]}